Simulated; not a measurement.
{"formula": "Eu2Au6Al3", "space_group": "R-3c", "property": "Bader charges", "method": {"name": "r²SCAN, with Bader's analysis of the density", "program": "our DFT code", "known_error": "In our tests on over 100 crystals, our DFT code's and VASP's mean charges of an element differed by 0.01 e in the median, and by about 0.3 e at most, in perchlorates, where our DFT code's match a calculation with all the electrons."}, "notes": ["A Bader charge is not an oxidation state: in a salt it's usually smaller, and in an alloy it also counts how the atoms share the space.", "Our own script averages the atoms' charges, and gives any maximum of the density on a bond between two like atoms of a non-metal or metalloid to those atoms.", "Electrons between the atoms, as in an electride, count as an atom's unless the density has a maximum there.", "The values leave out spin–orbit coupling.", "The remaining notes are on the crystal's structure and ground state.", "r²SCAN puts Eu's filled 4f levels too high, which narrows the gap of a compound of divalent Eu or closes it, and its volume can be 5% too small.", "r²SCAN can choose the wrong magnetic order in a metal."], "caution": "The crystal's structure or ground state is in some doubt; see the notes after the results.", "values": {"mean_charges_e": {"Eu": 1.47, "Au": -1.3, "Al": 1.63}, "mean_basin_volumes_Å3": {"Eu": 19.4, "Au": 26.2, "Al": 8.5}}, "structure": {"cell": {"a": 8.402, "c": 21.732}, "sites": [["Eu", "12c", 0, 0, 0.0894], ["Au", "36f", 0.0185, 0.3724, 0.3486], ["Al", "18e", 0.1931, 0, 0.25]], "relaxed_in": "r²SCAN", "starting_structure": "a calculated one from the Materials Project"}, "ground_state": {"method": "r²SCAN", "program": "our DFT code", "energy_above_hull_meV_per_atom": 0, "magnetic_order": "ferromagnetic", "kind_of_order_is_decided_in_this_method": false}, "notes_on_the_results": {"notes": ["The remaining notes are on the crystal's structure and ground state.", "The magnetic order is undecided, since the lowest states are too close to rank with confidence.", "Spin–orbit coupling takes the ground state's density of states at the Fermi level from 0.56 to 0.71 per eV per atom. So large a change may come from a sharp peak, and is then unreliable."]}, "run_times": {"this_property": ["Our DFT code, r²SCAN single point with Bader charges (22 atoms, 6×6×6 k-mesh, spin-polarised): 78 s on 16 vCPUs (AMD EPYC)."]}}